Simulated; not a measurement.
{"formula": "Ba2IrGa6", "space_group": "P-3m1", "property": "Bader charges", "method": {"name": "r²SCAN, with Bader's analysis of the density", "program": "our DFT code", "known_error": "In our tests on over 100 crystals, our DFT code's and VASP's mean charges of an element differed by 0.01 e in the median, and by about 0.3 e at most, in perchlorates, where our DFT code's match a calculation with all the electrons."}, "notes": ["A Bader charge is not an oxidation state: in a salt it's usually smaller, and in an alloy it also counts how the atoms share the space.", "Our own script averages the atoms' charges, and gives any maximum of the density on a bond between two like atoms of a non-metal or metalloid to those atoms.", "Electrons between the atoms, as in an electride, count as an atom's unless the density has a maximum there.", "The values leave out spin–orbit coupling."], "values": {"mean_charges_e": {"Ba": 1.2, "Ir": -1.42, "Ga": -0.16}, "mean_basin_volumes_Å3": {"Ba": 27.0, "Ir": 26.4, "Ga": 22.4}}, "structure": {"cell": {"a": 6.644, "c": 5.616}, "sites": [["Ba", "2d", "1/3", "2/3", 0.1952], ["Ir", "1a", 0, 0, 0], ["Ga", "6i", 0.1517, 0.8483, 0.6803]], "relaxed_in": "r²SCAN", "starting_structure": "a calculated one from the Alexandria database"}, "ground_state": {"method": "r²SCAN", "program": "our DFT code", "energy_above_hull_meV_per_atom": 110, "magnetic_order": "none"}, "run_times": {"this_property": ["Our DFT code, r²SCAN single point with Bader charges (9 atoms, 486 k-points): 49 s on 4 vCPUs (Intel Xeon)."]}}